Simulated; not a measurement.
{"formula": "C22H18Br4O4", "space_group": "C2/m", "property": "spin–orbit splittings at the band edges", "method": {"name": "r²SCAN with spin–orbit coupling", "program": "dft", "known_error": "In our tests on 11 semiconductors with no atom heavier than tellurium, r²SCAN's split-off energies were typically 5% under the measured ones (in Carrier and Wei, arXiv:cond-mat/0403409), while its gaps are usually too narrow, and its spin splittings have had only one test against measurement (Sakano et al., arXiv:1205.3005)."}, "notes": ["The bands, and so the gap, were made self-consistent with spin–orbit coupling, with no atom moved.", "The crystal has an inversion, which with time reversal keeps every level twofold, so no band's spins are split.", "Coordinates of k are in the reciprocal axes of the conventional cell."], "caution": "The crystal's structure or ground state is in some doubt; see the notes after the results.", "structure": {"cell": {"a": 19.473, "b": 6.254, "c": 9.008, "beta": 108.95}, "sites": [["C", "4i", 0.0254, 0, 0.3689], ["C", "4i", 0.0472, 0, 0.6569], ["C", "4i", 0.0784, 0, 0.5286], ["C", "4i", 0.2845, 0, 0.1387], ["C", "4i", 0.3104, 0, 0.4295], ["C", "4i", 0.3277, 0, 0.719], ["C", "4i", 0.3372, 0, 0.3018], ["C", "4i", 0.3576, 0, 0.5855], ["C", "4i", 0.4111, 0, 0.3317], ["C", "4i", 0.4315, 0, 0.6095], ["C", "4i", 0.461, 0, 0.4856], ["H", "4i", 0.2177, 0, 0.4764], ["H", "4i", 0.3126, 0, 0.0519], ["H", "4i", 0.3718, 0, 0.8308], ["H", "4i", 0.4304, 0, 0.2317], ["H", "4i", 0.4671, 0, 0.7301], ["H", "8j", 0.2059, 0.3588, 0.2849], ["H", "8j", 0.2507, 0.3594, 0.8809], ["O", "4i", 0.1445, 0, 0.5552], ["O", "4i", 0.2381, 0, 0.3903], ["Br", "4i", 0.0639, 0, 0.2037], ["Br", "4i", 0.1161, 0, 0.8592]], "relaxed_in": "r²SCAN+rVV10", "starting_structure": "a measured one from the Crystallography Open Database"}, "values": {"r²SCAN_gap_without_the_coupling_eV": 0.4, "r²SCAN_gap_with_the_coupling_eV": 0.39, "valence_top_at": "near k = (0.04, 0.46, −0.5)", "conduction_bottom_at": "zone-boundary point k = (0.5, 0.5, 0)", "valence_spin_splitting_meV": 0, "valence_spin_splitting_coefficient_α_eV_Å": 0, "conduction_spin_splitting_meV": 0, "conduction_spin_splitting_coefficient_α_eV_Å": 0}, "ground_state": {"method": "r²SCAN+rVV10", "program": "dft", "energy_above_hull_meV_per_atom": 230, "magnetic_order": "none"}, "notes_on_the_results": {"notes": ["Without the coupling, neither edge is a threefold level that lies clear of the other bands, so no split-off energy is given.", "The remaining notes are on the crystal's structure and ground state.", "In r²SCAN+rVV10, a gap as narrow as this crystal's is often half the real one, or less."]}, "run_times": {"this_property": ["r²SCAN single point, 2 runs (48 atoms): 7 s (24 k-points) and 12 s (80 k-points) on 16 vCPUs (AMD EPYC).", "r²SCAN single point with band energies, 2 runs (48 atoms, 48 k-points): 15 s (bands at 43 k-points) and 23 s (bands at 105 k-points) on 16 vCPUs (AMD EPYC).", "r²SCAN+SOC single point with band energies (48 atoms, 36 k-points, with a search for the band edges over many further k-points): 28 s on 16 vCPUs (AMD EPYC).", "Together these used 23 vCPU-minutes."]}}